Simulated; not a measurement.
{"formula": "KAmSiS4", "space_group": "P2_1", "property": "magnetic ordering temperature, exchange couplings and magnons", "method": {"name": "r²SCAN+rVV10 fit to collinear orders' energies, with a classical Monte Carlo", "program": "The DFT code and UppASD 6.0.2", "known_error": "Our tests had too few crystals with such spins to give its error."}, "notes": ["These values belong to the calculated collinear order, which may well not be the real one, and another order would have others.", "The couplings are from the energies of collinear orders, with the relaxed crystal held. 15 runs were made, in cells of up to 28 atoms. The k-meshes have 32 to 60 points.", "The Curie–Weiss temperature is much rougher than an ordering temperature, and can have the wrong sign where couplings compete.", "With the same couplings, quantum spins S would have mean-field and Curie–Weiss temperatures (S + 1)/S times as large as these classical ones.", "The remaining notes are on the crystal's structure and ground state.", "Nearly all the compounds of Am from which the hull is built are copies of like elements' compounds, so a missing competing phase is likelier than usual.", "A partly filled 5f shell has several states in r²SCAN, and a calculation can end in one that is up to 0.1 eV per atom above the lowest, with another gap and another ranking of the magnetic orders. In our tests against measurement, r²SCAN bound trivalent americium too weakly, by about 0.8 eV for each Am atom, and tetravalent by 0.4. So it can make americium divalent where it really isn't.", "The ground state's moments on americium are the spins alone, without the orbital moments that spin–orbit coupling brings. In trivalent americium, the usual kind, the orbital moment cancels the spin, so americium may really have no moment.", "r²SCAN puts the filled 5f levels of americium too high and the empty ones too low, so the real gap may be much wider than r²SCAN's.", "The ground state's two gaps alone don't show whether spin–orbit coupling has inverted the bands.", "r²SCAN+rVV10 can choose the wrong magnetic order, or give one to a crystal that really has none."], "caution": "The crystal's structure or ground state is in some doubt; see the notes after the results.", "structure": {"cell": {"a": 6.495, "b": 6.641, "c": 8.47, "beta": 107.64}, "sites": [["K", "2a", 0.2299, 0, 0.4341], ["Am", "2a", 0.2654, 0.0297, 0.9445], ["Si", "2a", 0.285, 0.4833, 0.1829], ["S", "2a", 0.0918, 0.4792, 0.3418], ["S", "2a", 0.0856, 0.4362, 0.9351], ["S", "2a", 0.4722, 0.7504, 0.2099], ["S", "2a", 0.4781, 0.7518, 0.7708]], "relaxed_in": "r²SCAN+rVV10", "starting_structure": "a guess, made by putting other elements into another crystal's structure, with its cell estimated from like compounds, by learned potentials and a fit to DFT's volumes"}, "values": {"curie_temperature_K": null}, "ground_state": {"method": "r²SCAN+rVV10", "program": "dft", "energy_above_hull_meV_per_atom": 0, "magnetic_order": "ferromagnetic", "kind_of_order_is_decided_in_this_method": false}, "notes_on_the_results": {"notes": ["Because of the f moments of Am, none of the figures below is given as a value.", "They are fitted to E = −Σ J e·e over pairs of unit vectors, so a positive J favours parallel spins. There are 6 couplings, out to 8.5 Å, which take in those of longer bonds. Of the couplings, 1 is too small to tell from none, and taken as none. The fit misses the energies by 0.09 meV per spin, where those energies span 11 meV per spin. The spins are Am 6.0 μB, by the orders' net moments. Spin–orbit coupling is left out, and the functional describes the f moments of Am badly, so what follows may be far from the truth.", "The chief couplings in meV, each with the first atom's number of such neighbours: Am–Am +3.02 (2 at 4.41 Å), +2.53 (2 at 5.08 Å), +1.20 (2 at 6.50 Å), +0.24 (2 at 6.64 Å), +0.09 (2 at 7.99 Å).", "All of one atom's couplings add up to: Am +14.2 meV.", "In the model this order is stable against every small turn, so no spiral, canting or other order lies lower.", "In a classical Monte Carlo (UppASD) it orders at 32 K, against 55 K in mean field. The Curie–Weiss temperature is +55 K for these classical spins.", "Magnons, by UppASD's linear spin-wave theory without anisotropy: their band is 7.5 meV wide, and the stiffness D of ħω = Dq² is 12 meV Å², the geometric mean of three principal values that run from 1.9 to 36. That is an exchange stiffness A of 0.17 pJ/m.", "The remaining notes are on the crystal's structure and ground state.", "The magnetic order is undecided, since the lowest states are too close to rank with confidence."]}, "run_times": {"this_property": ["r²SCAN+rVV10 single point, 15 runs (spin-polarised): from 55 s (28 atoms, 32 k-points) to 4.5 min (28 atoms, 36 k-points) on 16 vCPUs, summing to 31 min.", "UppASD, classical Heisenberg Monte Carlo temperature scan with the model's ground state and spin waves (2 spins and 10 couplings per cell, supercells of some thousands of spins): 16 s on 16 vCPUs (Intel Xeon).", "Together these used 8.2 vCPU-hours."]}}